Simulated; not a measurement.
{"formula": "BeO", "space_group": "P6_3mc", "property": "point defect", "of": {"defect": "interstitial Be"}, "method": {"name": "HSE06 supercell at one k-point, with the atoms relaxed from where r²SCAN left them after a search in PBEsol, and corrected for its size, with r²SCAN's changes of energy in a larger supercell of 224 atoms", "program": "VASP 6.6.1, with our DFT code for the band gap and the permittivities, and pydefect 0.10.1 for the correction", "known_error": "This sort of defect wasn't checked systematically, but donors' levels deeper than 0.1 eV were 0.3 eV from measured ones on average, and anion vacancies' 0.5 eV; those tests had no larger supercell and no relaxation in the hybrid."}, "notes": ["Charges from +2 to 0 were calculated, in a supercell of 104 atoms whose images lie 9.7 Å apart. There, at one mean-value k-point, away from Γ, VASP relaxed six defect structures with PBEsol, and then, with r²SCAN, the best at each charge that the defect held. A relaxation stops, often at its first step in the second functional, once it is predicted to gain under 4 meV more in the first or 8 meV in the second, and that gain is counted. One that runs out of steps may have up to 50 meV left. The size correction (after Kumagai and Oba) uses a static permittivity of 6.7 to 7.5 by axis.", "Each charge's spin was chosen in PBEsol, at a k-point that splits degenerate levels, so a higher one may be the true one. Only the nearest neighbours are listed, so longer bonds may be left out.", "The remaining notes are on the crystal's structure and ground state.", "The gap in r²SCAN is typically 20 to 30% too narrow, by our tests."], "caution": "Some of these results are doubtful; see the notes after them.", "structure": {"cell": {"a": 2.691, "c": 4.37}, "sites": [["Be", "2b", "1/3", "2/3", 0], ["O", "2b", "1/3", "2/3", 0.3777]], "relaxed_in": "r²SCAN", "starting_structure": "a measured one from the Crystallography Open Database"}, "values": {"host_band_gap_eV": 9.57, "stable_charges": [2, 1, 0], "further_charges_may_be_stable": true, "transition_levels": [{"charges": "+2/+1", "above_valence_band_eV": 6.37, "below_conduction_band_eV": 3.2}, {"charges": "+1/0", "above_valence_band_eV": 6.43, "below_conduction_band_eV": 3.14}], "capture_of_a_carrier": {"charge_before": 1, "captures": "hole", "zero_phonon_line_eV": 6.37, "relaxation_energy_eV": 2.24, "mean_phonon_energy_meV": 103, "huang_rhys_factor": 21.7, "classical_barrier_to_nonradiative_capture_eV": 1.91, "emission_peak_if_radiative_eV": 4.14, "emission_width_at_300_K_eV": 1.15}}, "ground_state": {"method": "r²SCAN", "program": "our DFT code", "energy_above_hull_meV_per_atom": 0, "magnetic_order": "none"}, "notes_on_the_results": {"notes": ["VASP then relaxed the perfect cell and three of the defect's structures in HSE06, on the same lattice. The perfect cell's atoms hardly moved. The valence-band top is the perfect cell's highest level, moved by r²SCAN's step from its k-point to the true top, and the gap of 9.6 eV is HSE06's by our DFT code.", "With r²SCAN, VASP also relaxed the states that are stable or nearly so in a larger supercell, of 224 atoms whose images lie 12.5 Å apart, and corrected them likewise. That changed their energies by −0.06 eV at +2, −0.06 eV at +1 and −0.13 eV at 0. HSE06 wasn't run in that cell, and its energies at those charges are given the same changes.", "As the Fermi level rises through the gap, the defect's charge goes from +2 to +1, then 0. (+2/+1) lies 6.37 eV above the valence-band top and 3.20 eV below the conduction-band bottom. (+1/0) lies 6.43 eV above the valence-band top and 3.14 eV below the conduction-band bottom. No negative state was found to be stable in the gap.", "Counting from the valence-band top, the study from r²SCAN's energies, in the same gap, has (+2/+1) at 6.43 eV; (+1/0) at 6.70 eV.", "At a charge of +2, it has 3 O at 1.58 Å. At a charge of +1, with one unpaired electron and 48% of the atoms' spin on one Be, it has 3 O at 1.57 Å. At a charge of 0, it has 3 O at 1.60 Å.", "The defect's own relaxation in HSE06 gained 0.01 eV at +2, 0.01 eV at +1 and 0.01 eV at 0.", "At a charge of +1 the defect can capture a hole from the valence-band top, which frees 6.37 eV. The atoms then move, by 2.1 amu^½ Å in mass-weighted distance, and give 2.24 eV to phonons, so the emission peaks at 4.14 eV. Of that relaxation, 0.44 eV is the correction for the cell's size, mostly for the ions' polarisation beyond it. The motion and its forces are only those within the cell. By the forces that set off that motion, the phonons' mean energy is 103 meV, and so the Huang–Rhys factor is 22. That makes the band 1.13 eV wide at half its height in the cold, and 1.15 eV at 300 K. The two states' parabolas cross 1.9 eV up, which is the classical barrier to capture without light. Any error in HSE06's gap passes into these energies. Stiff modes rule the phonons' mean energy, so the Huang–Rhys factor is a lower bound. In our one test, HSE06 put the emission of C in GaN 0.6 eV too low.", "No run was made at a negative charge, since the search stops where PBEsol shows no level of the defect's own for more electrons, so such a state isn't ruled out.", "The charge +1 is stable by only 0.03 eV, which is within this method's error, so it may not be stable at all. HSE06 often makes so wide a gap too narrow, by a few tenths of an eV or, in the widest, by over 2 eV, so levels may lie further from one edge or both than is given, and one just inside the true gap may be missed."]}, "run_times": {"this_property": ["Our DFT code, r²SCAN single point (4 atoms, 486 k-points): 7 s on 4 vCPUs (Intel Xeon Platinum 8259CL).", "Our DFT code, HSE06 single point (4 atoms, 245 k-points): 2 s on 16 vCPUs (AMD EPYC).", "Our DFT code, r²SCAN single point with band energies (4 atoms, 847 k-points, bands at 4 k-points): 4 s on 4 vCPUs (AMD EPYC).", "Our DFT code, r²SCAN DFPT Γ-point phonons, permittivity and Born charges with their ground state (4 atoms, 486 k-points, 486-point k-mesh for the density and further k-points of its own for the field's response): 9 s on 4 vCPUs (AMD EPYC).", "pydefect, finite-size charge corrections, 12 runs: 2 to 3 s each on 4 vCPUs, summing to 26 s.", "Its runs, timed or not, include those on the perfect crystal, and the semilocal search for the defect's structures."]}}